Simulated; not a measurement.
{"formula": "Nb3Ir2Pd", "space_group": "P4/mmm", "property": "relaxed structure and formation energy", "method": {"name": "r²SCAN", "program": "dft", "known_error": "On alloys and other crystals with few anions or none in our tests, it missed measured formation enthalpies by 0.05 eV per atom and volumes by 1.5% on average. Its competing phases and elements may have used any of our builds. Put on one zero, their energies agreed within 0.13 meV per atom in nine of ten, but about one magnetic run in fifty ended in another state."}, "notes": ["A learned potential took the relaxation's first steps, and DFT finished it. No distortion of lower symmetry was looked for, except any that an order of spins or orbitals brings, so the crystal may be unstable against one.", "The values with spin–orbit coupling rest on a further run, with no atom moved. All the others leave it out.", "The hull is built from a list of measured and predicted phases of these elements, in the same method. Most of those were relaxed by a learned potential and then loosely by DFT, which in a few left the potential's cell as it was.", "In our tests the cohesive energies of 22 transition metals missed by 0.4 eV per atom on average, and a compound carries its elements' errors in proportion.", "The states at the Fermi level are averaged over about 0.1 eV.", "A label such as Nb1 counts that element's sites, in the structure's order.", "The formation energy is relative to bcc Nb, fcc Ir and fcc Pd (ferromagnetic in r²SCAN, unlike the real metal; the moments lower that metal by about 10 meV per Pd atom).", "Our list of phases has no other structure of this formula, so none was compared."], "values": {"formation_energy_eV_per_atom": -0.503, "energy_above_hull_meV_per_atom": 32, "cohesive_energy_eV_per_atom": 6.78, "band_gap_eV": 0.0, "states_at_fermi_level_per_eV_per_atom": 0.79, "unenhanced_sommerfeld_coefficient_mJ_per_K2_per_mol_of_atoms": 1.86, "density_g_per_cm3": 13.35, "volume_Å3_per_atom": 15.96, "magnetic_order": "none", "formation_energy_with_spin_orbit_eV_per_atom": -0.499, "band_gap_with_spin_orbit_eV": 0.0, "states_at_fermi_level_with_spin_orbit_per_eV_per_atom": 0.78, "dimensions_of_bonding": 3, "is_polar": false, "nearest_neighbours_Å": {"Nb–Ir": 2.76, "Pd–Pd": 2.84}, "neighbours": {"Nb1": "8 Ir at 2.82 Å and 4 Nb at 2.84 Å [cuboctahedron]", "Nb2": "4 Ir at 2.76 Å, 4 Nb at 2.84 Å and 4 Pd at 2.88 Å [cuboctahedron]", "Ir": "8 Nb (4 at 2.76 and 4 at 2.82 Å) and 4 Ir at 2.84 Å [cuboctahedron]", "Pd": "4 Pd at 2.84 Å and 8 Nb at 2.88 Å [cuboctahedron]"}, "shortest_distances_of_other_pairs_Å": {"Ir–Pd": 3.96}, "lowest_mixture_of_other_formulas": [{"formula": "NbIr", "space_group": "Cmcm", "share_of_atoms": 0.583, "formation_energy_eV_per_atom": -0.59}, {"formula": "NbPd2", "space_group": "Immm", "share_of_atoms": 0.25, "formation_energy_eV_per_atom": -0.436, "structure_is_from": "the Materials Project"}, {"formula": "Nb3Ir", "space_group": "Pm-3n", "share_of_atoms": 0.167, "formation_energy_eV_per_atom": -0.487, "structure_is_from": "the Materials Project"}], "energy_above_that_mixture_meV_per_atom": 32}, "structure": {"cell": {"a": 2.839, "c": 11.879}, "sites": [["Nb", "1a", 0, 0, 0], ["Nb", "2g", 0, 0, 0.3263], ["Ir", "2h", 0.5, 0.5, 0.1666], ["Pd", "1d", 0.5, 0.5, 0.5]], "relaxed_in": "r²SCAN", "before_relaxation": {"source": "a calculated one from the Alexandria database", "space_group": "P4/mmm", "cell": {"a": 2.863, "c": 11.93}, "sites": [["Nb", "1a", 0, 0, 0], ["Nb", "2g", 0, 0, 0.3264], ["Ir", "2h", 0.5, 0.5, 0.1671], ["Pd", "1d", 0.5, 0.5, 0.5]]}}, "notes_on_the_results": {"notes": ["No lower state came from starting with parallel or opposed spins."]}, "run_times": {"relaxation_and_ground_state": ["The learned potential PET-MAD, first guess at the structure, which DFT may not use (6 atoms): 10 s on 4 vCPUs (AMD EPYC).", "r²SCAN single point, 12 runs: from 5 s (6 atoms, 324 k-points, light settings) to 49 s (12 atoms, 200 k-points, spin-polarised, light settings) on 4 vCPUs, summing to 4.0 min.", "r²SCAN relaxation (6 atoms, 392 k-points, 5 steps): 22 s on 4 vCPUs (Intel Xeon).", "r²SCAN relaxation (6 atoms, 864 k-points, 4 steps): 27 s on 16 vCPUs (Intel Xeon).", "r²SCAN single point with band energies (6 atoms, 484 k-points, bands at 207 k-points): 11 s on 4 vCPUs (AMD EPYC).", "r²SCAN single point with density of states (6 atoms, 200 k-points, 1,600-point k-mesh for the density of states): 8 s on 4 vCPUs (AMD EPYC).", "r²SCAN+SOC single point with density of states (6 atoms, 200 k-points, 1,600-point k-mesh for the density of states): 30 s on 16 vCPUs (Intel Xeon).", "Together these used 34 vCPU-minutes."]}}